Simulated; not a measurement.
{"reaction": "[Ni(H₂PO₄)(H₂O)₅]⁺ + H₂PO₄⁻ ⇌ [Ni(H₂PO₄)₂(H₂O)₄] + H₂O", "what": "Binding of H₂PO₄⁻, to give Ni(II) with 2 × phosphate, at a net charge of 0", "ligand": {"name": "phosphate", "as_a_neutral_molecule": "H₃PO₄", "SMILES_without_its_movable_protons,_and_with_its_donors_numbered": "[O-:1]P([O-:2])([O-:3])=[O:4]"}, "about": "An equilibrium in water at 25 °C and infinite dilution, of the sort that decides what wet etches, cleans and polishes dissolve and keep in solution. A complex here has one central atom, and is given in its lowest form found, with whatever number of bound waters that has. Ions and ligands are crossed to fill series, so many of these species would really precipitate, polymerise or react further, or form too slowly to be seen, and none of that is considered.", "series": ["Binding of H₂PO₄⁻, to give M(II) with 2 × phosphate, at a net charge of 0", "Binding of L, with a charge of −1, to give Ni(II) with 2 × L, at a net charge of 0", "Binding of H₂PO₄⁻, to give Ni(II) with n × phosphate, at a net charge of +2 − n"], "method": {"solvent": "There are two models of the water, both inside a continuum. The fuller one gives each solute 12 explicit outer waters, beyond any that are bound to its centre. The other has no outer waters. The continuum has no hydrogen bonds, and hydrates small or highly charged ions too weakly, so without outer waters a reaction that neutralises charge is often too favourable by many powers of ten.", "structures": "The learned potential OrbMol-v2, with a cheap continuum and corrections from DFT, searched the number of bound waters, the donors, the protons' places, the shape and the conformation. The lowest forms were then relaxed in B3LYP-D4 by PySCF, in C-PCM water with SMD's radii, with def2-SVP on H to F, def2-TZVP on heavier atoms (less the main groups' f functions), and diffuse functions on N, chalcogens and halogens. They were ranked by their free energy in ωB97M-V, the main method, less 8 kJ/mol for each bound water, which is our estimate of its gain from outer waters. The lowest was given outer waters, as were any close second and any likely form with one or two more bound waters, which may last only among outer ones. The lowest of those was then taken, by that method and the potential's vibrations, or by DFT's own where those were in doubt. It's used in every method. The model with no outer waters uses the form from which that cluster was begun, which needn't be its own lowest. Except under its clusters, a species is described below as it is with no outer waters.", "outer_waters": "The learned potential searched about 250 arrangements of the outer waters on that form, and B3LYP-D4 relaxed the whole of the likeliest cluster in which the solute keeps its protons and ligands. Its vibrations are from one-sided differences of DFT's forces, less the potential's estimate of their anharmonic error. A solute X has the chemical potential of X(H₂O)₁₂, less that of (H₂O)₁₂ at a twelfth of the liquid's concentration. One minimum so stands for the liquid's many arrangements. Bound waters may come off as it relaxes, which leaves more than 12 outer ones, and those further ones are subtracted at water's own chemical potential. The solute's conformation isn't searched again among the waters, so it may keep an inner hydrogen bond that they would really open. A free ligand, or an ion with only water's ligands, usually has the mean of two or three independent searches. Any CCSD(T) value with outer waters is ωB97M-V's, plus what CCSD(T) changes in the reaction without them, in which each proton is for this counted as H₃O⁺ less H₂O. There is none if a species has another form among the waters.", "free_energies": "All methods share the terms for nuclear motion: a rigid rotor with B3LYP-D4's unscaled harmonic vibrations, from differences of its forces, with Grimme's free-rotor entropy for modes under about 100 cm⁻¹. Small imaginary wavenumbers, which waters' nearly free turns often give, count as real. The terms include the spin's multiplicity and the symmetry number, which for a complex and its clusters is that of its donors on the nearest ideal polyhedron, halved if it's chiral and its ligand isn't. A linear complex has the whole molecule's, if that is larger. Other forms, conformers and orbital degeneracy aren't counted. Solutes are at 1 mol/L, and water is the pure liquid.", "energies": "Final energies are single points by PySCF, in the def2-TZVPD basis with density fitting, in SMD's continuum of water at 25 °C, with SMD18's radii for Br and I and at least 2 Å for each metal. Elements past Kr have def2's scalar-relativistic core potentials, and there is no other relativity, no spin–orbit coupling and no counterpoise correction. The second continuum is C-PCM, with 1.2 times the van der Waals radii (1.32 Å for H, and at least 2.4 Å for metals) and no surface tensions. The values in a vacuum are on the same structures. There most ions with two or more negative charges don't bind their last electrons, which only the basis holds in. Open shells are unrestricted. Several fillings of the centre's open shell were tried where its levels lie close. ", "water": "With outer waters, a water molecule's chemical potential is the step from (H₂O)₁₂ to (H₂O)₁₃, by the means of about 16 searches of each. Without them, it's that of one molecule in the continuum, at 55.34 mol/L.", "properties": "Charges, spins and Wiberg's bond orders are of ωB97M-V's orbitals in SMD, in intrinsic atomic orbitals that are built on the free atoms' Hartree–Fock orbitals. The frontier levels are that calculation's too, where the lowest empty one is often a diffuse state, and the dipole is about the centre of mass.", "tests": "Of 464 species that were searched again with twice the starts, 13 came out over 14 kJ/mol lower with outer waters, which is 2.5 powers of ten in a constant, and 13 as much higher. The largest fall was 25 kJ/mol. Of 925 searches of outer waters on ions that had several, 1 ended over 25 kJ/mol above their middle one, or the lower of two. Such a stray is left out, but wouldn't be noticed in a complex with a ligand, which nearly always has only one. In 189 reactions with no outer waters, ωB97M-V/def2-QZVPPD was 2.9 kJ/mol from the main method on average (4.2% of their free energies' mean size). In 189 reactions with no outer waters, ωB97M-V by Psi4 was 0.9 kJ/mol from the main method on average (1.3% of their free energies' mean size).", "runs": "The runs below include those on rival forms, whose warnings needn't apply to the forms that are used."}, "results": [{"model": "with 12 outer waters", "equation": "[Ni(H₂PO₄)(H₂O)₅]⁺ + H₂PO₄⁻ ⇌ [Ni(H₂PO₄)₂(H₂O)₄] + H₂O", "known_error": "Against 553 binding constants that were measured, or follow from measured constants, ωB97M-V's values with 12 outer waters were 2.5 powers of ten off on average (50% of their mean size), with a mean error of +1.8. The other methods' average misses were: PBE0-D3(BJ) 3.3, r²SCAN-D4 2.9, CCSD(T) 2.5 (on 131). Between like-charged cases that differ only in the ion or the ligand, the 2741 changes were off by 67% of their measured mean size, and 92% of the 1754 of a power of ten or more had the right sign. Within one oxidation state, the 2708 changes were off by 67% of their measured mean size, and 92% of the 1736 of a power of ten or more had the right sign. The check of ωB97M-V, whose marks were 2 powers of ten, 50% and 85%, was missed. For the 270 with a ligand that we class, like this one, as binding by one donor, the mean error was +0.3, with a standard deviation of 1.9. For the 47 with this case's charges, the mean error was +0.0, with a standard deviation of 2.1. For the 43 with this ion, the mean error was +3.4, with a standard deviation of 2.5. For the 30 with this ligand, the mean error was −0.5, with a standard deviation of 2.0.", "scatter": "Independent searches of one solute's outer waters scatter by about 6 kJ/mol, which here is a standard deviation of about 1.5 in the value.", "log₁₀ K of binding": {"ωB97M-V": -0.1, "PBE0-D3(BJ)": -0.5, "r²SCAN-D4": -1.3}, "agreement": "The 3 methods agree in sign, and span 1.2. They share the structures and the model of the water, whose errors aren't in that spread."}, {"model": "with no outer waters", "equation": "[Ni(H₂PO₄)(H₂O)₅]⁺ + H₂PO₄⁻ ⇌ [Ni(H₂PO₄)₂(H₂O)₄] + H₂O", "known_error": "Against 553 binding constants that were measured, or follow from measured constants, ωB97M-V's values with no outer waters were 9.3 powers of ten off on average (185% of their mean size), with a mean error of +9.3. The other methods' average misses were: PBE0-D3(BJ) 10.0, r²SCAN-D4 10.1, LC-ωPBE-D3(BJ) 10.4, CCSD(T) 9.1 (on 188). Between like-charged cases that differ only in the ion or the ligand, the 2741 changes were off by 121% of their measured mean size, and 93% of the 1754 of a power of ten or more had the right sign. Within one oxidation state, the 2708 changes were off by 120% of their measured mean size, and 93% of the 1736 of a power of ten or more had the right sign. The check of ωB97M-V, whose marks were 2 powers of ten, 50% and 85%, was missed. For the 270 with a ligand that we class, like this one, as binding by one donor, the mean error was +6.9, with a standard deviation of 5.1. For the 47 with this case's charges, the mean error was +7.4, with a standard deviation of 4.2. For the 43 with this ion, the mean error was +9.3, with a standard deviation of 5.4. For the 30 with this ligand, the mean error was +6.5, with a standard deviation of 3.8.", "log₁₀ K of binding": {"ωB97M-V": 6.3, "PBE0-D3(BJ)": 6.4, "r²SCAN-D4": 7.1, "LC-ωPBE-D3(BJ)": 6.6}, "agreement": "The 4 methods agree in sign, and span 0.8, or 13% of ωB97M-V's value. They share the structures and the model of the water, whose errors aren't in that spread.", "in_another_continuum": {"ωB97M-V in C-PCM": 9.2}}], "free_energy's_parts_kJ_per_mol": {"ωB97M-V energy in a vacuum": -518.6, "ωB97M-V SMD solvation": 451.5, "B3LYP-D4 nuclear motion, with spin and symmetry": 31.2, "total with no outer waters": -35.9, "ωB97M-V change to the model with outer waters": 36.5, "total with 12 outer waters": 0.6}, "species": [{"species": "[Ni(H₂PO₄)(H₂O)₅]⁺", "spin": "triplet", "spins_tried": ["triplet"], "ωB97M-V_⟨S²⟩": 2.003, "coordination_number": 6, "shape": "octahedral", "opposite_each_other": ["H₂O and H₂O", "H₂O and H₂O", "H₂O and phosphoryl O of H₂PO₄"], "bonds_to_the_centre": [{"donor": "phosphoryl O of H₂PO₄", "B3LYP-D4_lengths_Å": [2.052], "ωB97M-V_bond_orders": [0.19]}, {"donor": "H₂O", "B3LYP-D4_lengths_Å": [2.092, 2.094, 2.096, 2.099, 2.102], "ωB97M-V_bond_orders": [0.16, 0.17, 0.16, 0.16, 0.16]}], "ωB97M-V_charges_e": {"Ni": 1.4, "H₂PO₄": -0.77, "H₂O, on average": 0.07}, "ωB97M-V_spin_on_the_centre": 1.78, "the_ligands'_movable_protons_are_on": {"phosphoryl O": 2}, "most_positive_proton": {"on": "O", "ωB97M-V_charge_e": 0.438, "B3LYP-D4_bond_length_Å": 0.973}, "ωB97M-V_levels_eV": {"highest filled": -10.653, "lowest empty": 0.456}, "ωB97M-V_dipole_D": 13.05, "ωB97M-V_SMD_solvation_energy_kJ_per_mol": -363.1, "B3LYP-D4_zero_point_energy_kJ_per_mol": 429.5, "symmetry_number": 4, "searched": {"relaxations by the learned potential": 660, "constitutions ranked by DFT": 54, "forms that DFT began to relax": 9}, "its_clusters_with_outer_waters": [{"hydrogen_bonds_given_to_the_outer_waters": 10, "hydrogen_bonds_taken_from_them": 7, "ωB97M-V_charge_on_them_e": 0.4, "B3LYP-D4_bonds_to_the_centre_Å": {"phosphoryl O of H₂PO₄": [2.086], "H₂O": [2.081, 2.101, 2.108, 2.113, 2.139]}, "ωB97M-V_chemical_potential_less_that_with_no_outer_waters_kJ_per_mol": -33.0}]}, {"species": "H₂PO₄⁻", "spin": "singlet", "the_ligands'_movable_protons_are_on": {"phosphoryl O": 2}, "most_positive_proton": {"on": "O", "ωB97M-V_charge_e": 0.425, "B3LYP-D4_bond_length_Å": 0.972}, "ωB97M-V_most_negative_donor's_charge_e": -1.15, "ωB97M-V_levels_eV": {"highest filled": -10.237, "lowest empty": 0.925}, "ωB97M-V_dipole_D": 7.3, "ωB97M-V_SMD_solvation_energy_kJ_per_mol": -314.3, "B3LYP-D4_zero_point_energy_kJ_per_mol": 95.9, "symmetry_number": 1, "searched": {"relaxations by the learned potential": 176, "constitutions ranked by DFT": 1, "forms that DFT began to relax": 2}, "its_clusters_with_outer_waters": [{"hydrogen_bonds_given_to_the_outer_waters": 2, "hydrogen_bonds_taken_from_them": 7, "ωB97M-V_charge_on_them_e": -0.21, "ωB97M-V_chemical_potential_less_that_with_no_outer_waters_kJ_per_mol": -25.5}, {"hydrogen_bonds_given_to_the_outer_waters": 2, "hydrogen_bonds_taken_from_them": 8, "ωB97M-V_charge_on_them_e": -0.24, "ωB97M-V_chemical_potential_less_that_with_no_outer_waters_kJ_per_mol": -30.9}, {"hydrogen_bonds_given_to_the_outer_waters": 2, "hydrogen_bonds_taken_from_them": 6, "ωB97M-V_charge_on_them_e": -0.21, "ωB97M-V_chemical_potential_less_that_with_no_outer_waters_kJ_per_mol": -27.9}]}, {"species": "[Ni(H₂PO₄)₂(H₂O)₄]", "spin": "triplet", "spins_tried": ["triplet"], "ωB97M-V_⟨S²⟩": 2.003, "coordination_number": 6, "shape": "octahedral", "opposite_each_other": ["H₂O and H₂O", "H₂O and phosphoryl O of H₂PO₄", "H₂O and phosphoryl O of H₂PO₄"], "bonds_to_the_centre": [{"donor": "phosphoryl O of H₂PO₄", "B3LYP-D4_lengths_Å": [2.069, 2.093], "ωB97M-V_bond_orders": [0.18, 0.17]}, {"donor": "H₂O", "B3LYP-D4_lengths_Å": [2.095, 2.098, 2.101, 2.107], "ωB97M-V_bond_orders": [0.17, 0.16, 0.16, 0.16]}], "ωB97M-V_charges_e": {"Ni": 1.4, "H₂PO₄, on average": -0.82, "H₂O, on average": 0.06}, "ωB97M-V_spin_on_the_centre": 1.78, "the_ligands'_movable_protons_are_on": {"phosphoryl O": 4}, "most_positive_proton": {"on": "O", "ωB97M-V_charge_e": 0.439, "B3LYP-D4_bond_length_Å": 0.973}, "ωB97M-V_levels_eV": {"highest filled": -10.406, "lowest empty": 0.545}, "ωB97M-V_dipole_D": 15.57, "ωB97M-V_SMD_solvation_energy_kJ_per_mol": -195.2, "B3LYP-D4_zero_point_energy_kJ_per_mol": 469.6, "symmetry_number": 2, "searched": {"relaxations by the learned potential": 924, "constitutions ranked by DFT": 81, "forms that DFT began to relax": 12}, "other_forms": [{"form": "[Ni(H₂PO₄)₂(H₂O)₃]", "spin": "triplet", "shape": "octahedral", "donors": {"phosphoryl O of H₂PO₄": 3, "H₂O": 3}, "the_ligands'_movable_protons_are_on": {"phosphoryl O": 4}, "free_energy_above_it_with_no_outer_waters_kJ_per_mol": {"ωB97M-V": 18.0, "PBE0-D3(BJ)": 17.8, "r²SCAN-D4": 20.2, "LC-ωPBE-D3(BJ)": 15.1}}], "B3LYP-D4_harmonic_wavenumbers_cm⁻¹": "58 66 71 88 98 109 121 126 138 144 149 152 170 180 182 196 208 213 220 255 278 302 316 334 346 361 370 390 394 396 430 462 481 484 486 493 503 512 516 572 579 609 641 722 767 832 839 866 887 890 923 980 1009 1033 1058 1135 1149 1178 1262 1578 1580 1594 1603 3044 3296 3387 3476 3746 3747 3748 3750 3797 3798 3820 3822", "B3LYP-D4_atoms_Å": "Ni 0.000 0.000 0.000; O 1.797 -1.030 0.302; P 2.947 -0.463 1.127; O 3.191 1.003 0.959; O 2.714 -0.872 2.645; O 4.308 -1.205 0.735; O -1.078 -1.582 0.785; P -0.394 -2.440 1.828; O 0.705 -3.355 1.113; O 0.208 -1.689 2.988; O -1.404 -3.509 2.434; O -0.108 0.851 1.925; O 0.037 -0.798 -1.939; O -1.800 0.972 -0.478; O 1.079 1.695 -0.594; H 1.306 1.685 -1.537; H -2.572 0.419 -0.272; H 0.604 1.472 2.145; H -0.749 -1.326 -2.155; H -1.914 -4.013 1.777; H -1.890 1.192 -1.420; H 1.942 1.611 -0.109; H 4.292 -2.170 0.852; H 0.786 -1.412 -2.026; H -0.016 0.098 2.554; H 1.323 -2.745 0.635; H 1.785 -1.208 2.836", "its_clusters_with_outer_waters": [{"hydrogen_bonds_given_to_the_outer_waters": 7, "hydrogen_bonds_taken_from_them": 7, "ωB97M-V_charge_on_them_e": 0.24, "B3LYP-D4_bonds_to_the_centre_Å": {"phosphoryl O of H₂PO₄": [2.085, 2.093], "H₂O": [2.066, 2.108, 2.115, 2.119]}, "ωB97M-V_chemical_potential_less_that_with_no_outer_waters_kJ_per_mol": -33.6}], "the_first_cluster's_B3LYP-D4_atoms_Å": "Ni 0.000 0.000 0.000; O 1.931 -0.631 0.503; P 2.934 0.147 1.353; O 3.068 1.597 0.994; O 2.524 -0.022 2.879; O 4.354 -0.545 1.228; O -0.805 -1.703 0.894; P -0.008 -2.436 1.963; O 1.298 -3.046 1.236; O 0.404 -1.576 3.129; O -0.779 -3.698 2.476; O -0.434 0.883 1.864; O 0.422 -1.089 -1.764; O -1.827 0.577 -0.774; O 0.856 1.796 -0.731; H 0.955 1.708 -1.715; H -2.176 1.449 -0.474; H 0.101 1.691 2.103; H -0.357 -1.579 -2.143; H -1.261 -4.242 1.750; H -1.863 0.607 -1.759; H 1.755 1.853 -0.334; H 4.339 -1.502 1.539; H 1.087 -1.759 -1.545; H -0.212 0.201 2.530; H 1.744 -2.260 0.799; H 1.745 -0.645 3.025; O -2.828 3.008 0.058; H -1.993 3.539 0.088; H -3.412 3.455 -0.572; O 1.092 3.045 2.350; H 0.671 3.620 1.677; H 1.873 2.655 1.893; O -2.989 -2.583 -0.370; H -2.182 -2.258 0.106; H -3.704 -1.990 -0.036; O -3.251 1.135 2.096; H -3.306 1.886 1.468; H -2.288 0.948 2.099; O -1.953 -4.982 0.567; H -2.539 -4.265 0.231; H -1.199 -4.974 -0.071; O 0.291 -4.554 -1.025; H 0.735 -4.051 -0.313; H -0.033 -3.872 -1.635; O 0.850 1.134 -3.368; H -0.103 1.159 -3.589; H 0.934 0.234 -2.987; O -1.811 -2.193 -2.760; H -2.355 -2.373 -1.945; H -1.810 -3.011 -3.279; O -0.334 4.089 0.155; H 0.098 3.322 -0.295; H -0.098 4.872 -0.366; O -1.920 0.454 -3.515; H -2.743 0.744 -3.938; H -1.979 -0.527 -3.453; O -4.754 -0.800 0.792; H -5.295 -0.292 0.170; H -4.194 -0.124 1.251; O 4.131 -3.067 2.061; H 4.349 -3.150 3.003; H 3.174 -3.251 2.005"}], "run_times": ["a search by a learned potential (OrbMol-v2, with a cheap continuum), with single points by B3LYP-D4 in C-PCM water in PySCF, 2 runs (23 to 27 atoms): 317 to 666 s each on 16 vCPUs (AMD EPYC).", "relaxation of the likeliest forms by B3LYP-D4 in C-PCM water, in PySCF, 4 runs (23 to 27 atoms): 380 to 2,423 s each on 16 vCPUs (AMD EPYC, Intel Xeon).", "a search by a learned potential (OrbMol-v2, with a cheap continuum), with single points and forces by B3LYP-D4 in C-PCM water in PySCF, 4 runs (23 to 27 atoms): 548 to 1,528 s each on 16 vCPUs (AMD EPYC, Intel Xeon).", "a search by a learned potential (OrbMol-v2, with a cheap continuum), with single points by B3LYP-D4 in C-PCM water in PySCF, 2 runs (3 to 7 atoms): 18 to 44 s each on 8 vCPUs (AMD EPYC).", "relaxation of the likeliest forms by B3LYP-D4 in C-PCM water, in PySCF, 2 runs (3 to 7 atoms): 17 to 50 s each on 4 vCPUs (AMD EPYC).", "vibrations by B3LYP-D4 in C-PCM water, in PySCF, 2 runs (3 to 7 atoms): 5 to 67 s each on 4 vCPUs (AMD EPYC).", "def2-TZVPD single points in PySCF, in four functionals in SMD water, and in ωB97M-V also in C-PCM and a vacuum, 7 runs (3 to 23 atoms): 11 to 1,362 s each on 4 vCPUs (AMD EPYC, Intel Xeon).", "vibrations by B3LYP-D4 in C-PCM water, in PySCF (23 atoms): 831 s on 16 vCPUs (AMD EPYC).", "a search of outer waters by a learned potential (OrbMol-v2, with a cheap continuum), 5 runs (43 to 63 atoms): 651 to 1,038 s each on 32 vCPUs (AMD EPYC, Intel Xeon).", "relaxation with outer waters by B3LYP-D4 in C-PCM water, in PySCF, 2 runs (59 to 63 atoms): 924 to 4,054 s each on 32 vCPUs (AMD EPYC).", "vibrations with outer waters by B3LYP-D4 in C-PCM water, in PySCF, 15 runs (43 to 63 atoms): 1,238 to 3,350 s each on 32 vCPUs (AMD EPYC, Intel Xeon).", "def2-TZVPD single points in PySCF, in three functionals in SMD water, 2 runs (59 to 63 atoms): 1,496 to 2,030 s each on 32 vCPUs (Intel Xeon).", "relaxation with outer waters by B3LYP-D4 in C-PCM water, in PySCF, 3 runs (43 atoms): 320 to 361 s each on 16 vCPUs (AMD EPYC, Intel Xeon).", "def2-TZVPD single points in PySCF, in three functionals in SMD water, 3 runs (43 atoms): 411 to 801 s each on 16 vCPUs (AMD EPYC).", "def2-TZVPD single points in PySCF, in four functionals in SMD water, and in ωB97M-V also in C-PCM and a vacuum, 5 runs (24 to 27 atoms): 1,261 to 1,640 s each on 8 vCPUs (AMD EPYC, Intel Xeon).", "vibrations by B3LYP-D4 in C-PCM water, in PySCF, 2 runs (24 to 27 atoms): 1,008 to 1,331 s each on 32 vCPUs (AMD EPYC)."]}